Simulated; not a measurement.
{"formula": "SrHfPt", "space_group": "P4/nmm", "property": "surface energy and work function", "of": {"face": "(0 0 1)", "termination": "Sr, with Pt at 1.41 Å beneath it as cut"}, "method": {"name": "r²SCAN on a slab", "program": "dft", "known_error": "In our r²SCAN tests, work functions were 0.2 eV too low on average and up to 0.7 (37 faces of 16 crystals), and five elements' mean surface energies within 21% of measurement; compounds' are untested."}, "notes": ["The surface stress is rough: in our test on one face of a metal, it went from 0.8 to 1.9 N/m with the mesh and the thickness.", "The cut breaks 18.2 Sr–Sr (3.87 Å) and 9.1 Sr–Pt (3.41 Å) bonds per nm², for the two new faces together.", "The slab is bare and stoichiometric. A learned potential (PET-OMat) chose its cut and starting positions, from which r²SCAN relaxed it. A reconstruction may have been missed, and no other thickness was tried.", "The values leave out spin–orbit coupling."], "structure": {"origin_choice": 2, "cell": {"a": 4.691, "c": 7.403}, "sites": [["Sr", "2c", 0.25, 0.25, 0.365], ["Hf", "2a", 0.75, 0.25, 0], ["Pt", "2c", 0.25, 0.25, 0.825]], "relaxed_in": "r²SCAN", "starting_structure": "a calculated one from the Alexandria database", "slab": {"atoms": 12, "thickness_A": 14.8, "surface_cell": {"a": 4.69, "b": 4.69, "gamma": 90.0}}}, "values": {"surface_energy_J_per_m2": 0.41, "work_function_eV": 2.12, "tensile_surface_stress_averaged_over_directions_N_per_m": 1.2, "outer_atoms_move_out_from_slab_middle_A": {"Sr": 0.0}}, "ground_state": {"method": "r²SCAN", "program": "dft", "energy_above_hull_meV_per_atom": 24, "magnetic_order": "none"}, "run_times": {"this_property": ["The learned potential PET-OMat, first guess at the structure, which DFT may not use (6 atoms): 7 s on 4 vCPUs (Intel Xeon).", "The learned potential PET-OMat, screening and relaxations of candidate slabs, 3 runs (at most 112 atoms): from 38 s (1 face) to 2.3 min (12 faces) on 16 vCPUs, summing to 4.1 min.", "r²SCAN relaxation in a fixed cell, 5 runs (cell with vacuum): from 13 s (12 atoms, 64 k-points, 4 steps) to 2.5 min (30 atoms, 24 k-points, 6 steps) on 16 vCPUs, summing to 7.1 min.", "r²SCAN single point, 4 runs: from 33 s (6 atoms, 1,296 k-points) to 2.5 min (6 atoms, 1,440 k-points) on 4 vCPUs (Intel Xeon), summing to 5.9 min.", "r²SCAN single point, 4 runs (30 atoms, cell with vacuum): from 40 s (60 k-points) to 57 s (48 k-points) on 16 vCPUs (AMD EPYC), summing to 3.5 min.", "Together these used 4.3 vCPU-hours.", "These runs were for 5 cuts of its faces together."]}}